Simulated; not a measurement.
{"formula": "CrRh4CuGa2", "space_group": "P4/mmm", "property": "relaxed structure and formation energy", "method": {"name": "r²SCAN", "program": "dft", "known_error": "On magnetic metals in our tests, it missed measured formation enthalpies by 0.08 eV per atom and volumes by 2% on average. Its competing phases and elements may have used any of our builds. Put on one zero, their energies agreed within 0.13 meV per atom in nine of ten, but about one magnetic run in fifty ended in another state."}, "notes": ["A learned potential took the relaxation's first steps, and DFT finished it. No distortion of lower symmetry was looked for, except any that an order of spins or orbitals brings, so the crystal may be unstable against one.", "The hull is built from a list of measured and predicted phases of these elements, in the same method. Most of those were relaxed by a learned potential and then loosely by DFT, which in a few left the potential's cell as it was.", "In our tests the cohesive energies of 22 transition metals missed by 0.4 eV per atom on average, and a compound carries its elements' errors in proportion.", "The states at the Fermi level are averaged over about 0.1 eV.", "A label such as Ga1 counts that element's sites, in the structure's order.", "Our list of phases has no other structure of this formula, so none was compared.", "r²SCAN puts the magnetic metals Cr, Fe and Co too low in energy beside many of their compounds, so one that has been made can seem unstable, most of all where that element is among its competing phases. In our tests, the formation energies of CoSb, Co₂P, Zr₂Co, HfCo₂, FeGe, FeSi and Cr₃Si lay about 0.1 to 0.2 eV per atom above measured ones, but those of Pt's alloys with Cr or Fe (CrPt₃, FePt, FePt₃ and Fe₃Pt) lay about as far below.", "r²SCAN can give a metal moments that are too large, or that the real one lacks, and can choose the wrong order."], "structure": {"cell": {"a": 4.205, "c": 6.003}, "sites": [["Cr", "1a", 0, 0, 0], ["Rh", "4i", 0, 0.5, 0.2491], ["Cu", "1d", 0.5, 0.5, 0.5], ["Ga", "1b", 0, 0, 0.5], ["Ga", "1c", 0.5, 0.5, 0]], "relaxed_in": "r²SCAN", "before_relaxation": {"source": "a calculated one from the Open Quantum Materials Database", "space_group": "P4/mmm", "cell": {"a": 4.204, "c": 6.144}, "sites": [["Cr", "1a", 0, 0, 0], ["Rh", "4i", 0, 0.5, 0.2457], ["Cu", "1d", 0.5, 0.5, 0.5], ["Ga", "1b", 0, 0, 0.5], ["Ga", "1c", 0.5, 0.5, 0]]}}, "values": {"formation_energy_eV_per_atom": -0.483, "energy_above_hull_meV_per_atom": 0, "cohesive_energy_eV_per_atom": 4.84, "band_gap_eV": 0.0, "states_at_fermi_level_per_eV_per_atom": 0.38, "unenhanced_sommerfeld_coefficient_mJ_per_K2_per_mol_of_atoms": 0.9, "density_g_per_cm3": 10.43, "volume_Å3_per_atom": 13.27, "magnetic_order": "antiferromagnetic", "kind_of_order_is_decided_in_this_method": true, "net_moment_μB_per_formula_unit": 0.0, "dimensions_of_bonding": 3, "is_polar": false, "nearest_neighbours_Å": {"Cr–Rh": 2.58, "Rh–Ga": 2.58, "Rh–Cu": 2.59}, "neighbours": {"Cr": "8 Rh at 2.58 Å and 6 Ga (4 at 2.97 and 2 at 3.00 Å)", "Rh": "2 Cr at 2.58 Å, 4 Ga (2 at 2.58 and 2 at 2.59 Å), 2 Cu at 2.59 Å and 6 Rh (4 at 2.97, 1 at 2.99 and 1 at 3.01 Å)", "Cu": "8 Rh at 2.59 Å and 6 Ga (4 at 2.97 and 2 at 3.00 Å)", "Ga1": "8 Rh at 2.59 Å, 4 Cu at 2.97 Å and 2 Cr at 3.00 Å", "Ga2": "8 Rh at 2.58 Å, 4 Cr at 2.97 Å and 2 Cu at 3.00 Å"}, "lowest_mixture_of_other_formulas": [{"formula": "Rh3CuGa2", "space_group": "P-3m1", "share_of_atoms": 0.45, "formation_energy_eV_per_atom": -0.564, "structure_is_by_analogy": true}, {"formula": "Rh2CrGa", "space_group": "Fm-3m", "share_of_atoms": 0.4, "formation_energy_eV_per_atom": -0.492, "structure_is_from": "the Materials Project"}, {"formula": "CrRh3", "space_group": "Pm-3m", "share_of_atoms": 0.1, "formation_energy_eV_per_atom": -0.155, "structure_is_from": "the Materials Project"}, {"formula": "Cu", "share_of_atoms": 0.05}], "energy_above_that_mixture_meV_per_atom": -18}, "notes_on_the_results": {"notes": ["The formation energy is relative to antiferromagnetic bcc Cr, fcc Rh, fcc Cu and α-Ga."]}, "run_times": {"relaxation_and_ground_state": ["The learned potential PET-OMat, first guess at the structure, which DFT may not use (8 atoms): 9 s on 4 vCPUs (AMD EPYC).", "r²SCAN single point, 9 runs: from 8 s (8 atoms, 400 k-points, light settings) to 24 s (16 atoms, 200 k-points, spin-polarised, light settings) on 4 vCPUs (AMD EPYC), summing to 2.4 min.", "r²SCAN single point, 3 runs (16 atoms, spin-polarised): from 15 s (250 k-points, light settings) to 31 s (400 k-points) on 16 vCPUs (AMD EPYC), summing to 66 s.", "r²SCAN relaxation (8 atoms, 392 k-points, spin-polarised, 5 steps): 12 s on 16 vCPUs (AMD EPYC).", "r²SCAN single point with band energies (16 atoms, 400 k-points, bands at 204 k-points, spin-polarised): 56 s on 16 vCPUs (AMD EPYC).", "Together these used 46 vCPU-minutes."]}}